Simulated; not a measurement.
{"formula": "AgBiCoF6", "space_group": "P-31c", "property": "orbital make-up of the electronic states", "method": {"name": "r²SCAN+U (U = 2.3 eV on Co), with Löwdin's projections of the states", "program": "our DFT code", "known_error": "In our tests on eleven compounds of Cr to Ni, VASP's U, which acts on other orbitals than our DFT code's, gave the d states 1 to 9 points more of the valence edge, in one made the lowest empty state another band's, and moved the d states' centre up by up to 0.4 eV and the anion's p down by up to 0.6 in the five where those were compared, while another choice of orbitals often changes a share by 10 to 60% of itself."}, "notes": ["Our DFT code projects the states on free atoms' orbitals, made orthogonal by Löwdin's method, and our own script averages over energy, so counts and shares are approximate.", "A shell's centre is the mean energy of the middle 80% of its filled states, over all its element's atoms, and its marks are the means around their 10% and 90% points. Its count includes its share of the bonds, so a formally empty shell has one too.", "What a shell has below the lowest energy that is counted, as in the 2s bands of N, O and F, is left out, so its count can be short.", "Energies are from the valence-band top, and states are counted down to −12 eV, or −17 for Bi 6s. A shell may have gaps between its marks, so its centre is a mean and needn't be a level. Weight in a distant band can pull a mark far out, and the centre too.", "The U lowers the filled states of the shell that it acts on and raises the empty ones, so these figures depend on its size.", "The shares of the highest filled and the lowest empty state are means over any states that are degenerate with them. Those within 0.3 eV can differ, since a flatter band nearby can outweigh that state.", "The rest of the states lies in shells that aren't named, such as most elements' outer s, or in no orbital, as between the atoms. Most metals' empty p shells aren't projected on, so their neighbours' counts and shares take in part of that weight.", "These states are calculated without spin–orbit coupling, which would split Bi 6p.", "The remaining notes are on the crystal's structure and ground state.", "In our tests on five chlorides and bromides, the gap in r²SCAN with a U was up to 1.5 eV too narrow. We have tested no fluoride, whose gap may be several eV too narrow.", "With spin–orbit coupling a gap in r²SCAN+U is usually too narrow, so it needn't be nearer the real one than the gap without.", "r²SCAN+U can choose the wrong magnetic order, or give one to a crystal that really has none."], "caution": "The crystal's structure or ground state is in some doubt; see the notes after the results.", "values": {"filled_shells": {"Ag 4d": {"electrons_per_atom": 10.0, "centre_eV": -0.74, "lower_mark_eV": -2.1, "upper_mark_eV": -0.1}, "Bi 6s": {"electrons_per_atom": 1.9, "centre_eV": -8.62, "lower_mark_eV": -10.3, "upper_mark_eV": -1.8}, "Bi 6p": {"electrons_per_atom": 0.9, "centre_eV": -5.37, "lower_mark_eV": -6.0, "upper_mark_eV": -3.2}, "Co 3d": {"electrons_per_atom": 7.1, "centre_eV": -2.58, "lower_mark_eV": -5.7, "upper_mark_eV": -0.6}, "F 2p": {"electrons_per_atom": 5.7, "centre_eV": -4.23, "lower_mark_eV": -5.7, "upper_mark_eV": -2.4}}, "shares_within_0.3_eV_of_the_valence_band_top_percent": {"Ag 4d": 73, "F 2p": 17, "Co 3d": 8, "Bi 6s": 1, "Bi 6p": 1, "the rest": 1}, "shares_within_0.3_eV_of_the_conduction_band_bottom_percent": {"Bi 6p": 61, "F 2p": 13, "Co 3d": 3, "the rest": 23}, "shares_of_the_highest_filled_state_percent": {"Ag 4d": 52, "Co 3d": 23, "F 2p": 22, "Bi 6s": 2, "the rest": 1}, "shares_of_the_lowest_empty_state_percent": {"Bi 6p": 63, "F 2p": 13, "the rest": 24}}, "structure": {"cell": {"a": 5.863, "c": 9.275}, "sites": [["Ag", "2b", 0, 0, 0], ["Bi", "2c", "1/3", "2/3", 0.25], ["Co", "2d", "2/3", "1/3", 0.25], ["F", "12i", 0.029, 0.376, 0.6341]], "relaxed_in": "r²SCAN+U (U = 2.3 eV on Co)", "starting_structure": "a calculated one from the Alexandria database"}, "ground_state": {"method": "r²SCAN+U", "program": "our DFT code", "energy_above_hull_meV_per_atom": 97, "magnetic_order": "antiferromagnetic", "kind_of_order_is_decided_in_this_method": false}, "notes_on_the_results": {"notes": ["The remaining notes are on the crystal's structure and ground state.", "The magnetic order is undecided, since the lowest states are too close to rank with confidence.", "The electrons with a U may settle in several states, and this is the lowest that a search found in this cell."]}, "run_times": {"this_property": ["Our DFT code, r²SCAN+U single point with density of states (18 atoms, 75 k-points, 726-point k-mesh for the density of states, spin-polarised): 71 s on 16 vCPUs (AMD EPYC)."]}}